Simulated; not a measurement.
{"formula": "LaMn6Sn4Ge2", "space_group": "P6/mmm", "property": "plasma frequency and Fermi velocity", "method": {"name": "r²SCAN", "program": "The DFT code and BoltzTraP2 26.3.1", "known_error": "In our tests on 28 metals, its plasma frequencies missed the measured ones by 13% in the median and were mostly too high, most of all in the magnets Fe and FeSn, at 1.7 and 2.6 times the measured."}, "notes": ["BoltzTraP2 interpolated the bands from 180 irreducible k-points. The sums over the Fermi surface are at 300 K, without spin–orbit coupling. The plasma frequency is Drude's, unscreened. All electrons are taken to have one mean free path λ, which isn't calculated. Correlations that make electrons heavier are left out.", "These are the figures of the magnetic order that is given, and can change much with that order.", "The remaining notes are on the crystal's structure and ground state.", "r²SCAN puts grey tin, the reference for Sn, about 0.1 eV per atom too far below white tin, the metal (against the real difference in Mehl et al., arXiv:2010.07168). So a metal's formation energy can be about 0.1 eV too high for each Sn atom, as our fit to measured intermetallics also finds, with a wide scatter. That changes its energy above the hull only where elemental Sn is a competing phase.", "r²SCAN can give a metal moments that are too large, or that the real one lacks, and can choose the wrong order.", "r²SCAN's large moments on Mn made several metals' volumes over 5% too large in our tests."], "values": {"plasma_frequency_eV": 3.57, "rms_fermi_velocity_1e5_m_per_s": 3.88, "resistivity_times_mean_free_path_1e-16_ohm_m2": 17.3, "lowest_plasma_frequency_eV": 3.22, "highest_plasma_frequency_eV": 3.74, "resistivity_times_mean_free_path_along_best_axis_1e-16_ohm_m2": 16.0, "resistivity_times_mean_free_path_along_worst_axis_1e-16_ohm_m2": 20.9, "spin_polarisation_of_current_percent": 37}, "structure": {"cell": {"a": 5.724, "c": 8.89}, "sites": [["La", "1a", 0, 0, 0], ["Mn", "6i", 0.5, 0, 0.2305], ["Sn", "2d", "1/3", "2/3", 0.5], ["Sn", "2e", 0, 0, 0.3418], ["Ge", "2c", "1/3", "2/3", 0]], "relaxed_in": "r²SCAN", "starting_structure": "a guess, made by putting other elements into another crystal's structure, and relaxing or resizing it with learned potentials"}, "ground_state": {"method": "r²SCAN", "program": "dft", "energy_above_hull_meV_per_atom": 53, "magnetic_order": "ferromagnetic"}, "notes_on_the_results": {"notes": ["The plasma frequency is 3.74 eV in the ab plane and 3.22 along c, with a root mean square of 3.57.", "The resistivity times λ is 16.0 × 10⁻¹⁶ Ω m² in the ab plane and 20.9 along c, with a harmonic mean of 17.3.", "The mean plasma frequency is 2.96 eV for the majority spin and 2.01 eV for the minority spin, which add in squares. In these sums the two spins have 0.22 and 0.41 states per eV and atom, with root-mean-square velocities of 5.39 and 2.71 × 10⁵ m/s. With one relaxation time, the current's spin polarisation is 37%, in favour of the majority spin."]}, "run_times": {"this_property": ["r²SCAN single point with band energies, 5 runs (13 atoms, 486 k-points, spin-polarised): from 13 s (bands at 40 k-points) to 1.9 min (bands at 320 k-points) on 16 vCPUs, summing to 4.0 min.", "BoltzTraP2, band interpolation and Boltzmann transport, 3 runs (13 atoms): from 8 s (15 bands, 40 irreducible k-points) to 9 s (16 bands, 95 irreducible k-points) on 4 vCPUs (AMD EPYC), summing to 25 s.", "Together these used 66 vCPU-minutes."]}}